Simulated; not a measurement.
{"material": "Fm-3m ZrB₁₂(100) on P6/mmm YSi₂(10-11)", "family": "joints between two conductors", "design": {"substrate": "YSi2 P6/mmm", "film": "ZrB12", "fit": 1}, "method": "One abrupt interface between two stoichiometric slabs in vacuum, at 0 K, with the film strained to the substrate. Indices are on the axes of each space group's standard setting. Each crystal was relaxed beforehand in r²SCAN+rVV10 in VASP. The learned potential PET-MAD ranked its faces and endings, and with D3 chose the arrangement, and but for magnetic metals and some other magnets set the film's thinning and inner displacements and each slab's far face, which DFT holds as they are. r²SCAN+rVV10 in our DFT code (PAW, 480 eV, dipole correction) relaxed up to 6 Å on each side of the interface, and the same atoms of each slab alone, for up to three pairs of endings. The values are those of the pair with the highest work of separation less the cost of its two cuts, which is the potential's less what the bare slabs gain in DFT.", "check_against_measurements": {"summary": "The works were compared with published values for 30 pairs. The 6 pairs of solid elements, whose values rest on estimated surface energies, were 0.27 J/m² off (root mean square), but the 24 of a metal on a carbide, nitride or boride, mostly measured as liquid drops and then raised by 28% (the median by which the solid metals' calculated surface energies exceed their liquids' measured surface tensions), were 1.3 J/m² too high on average, and their differences hardly beat predicting none (1.15 against 1.26 J/m²). The work functions of 41 faces, nearly all of elements, were 0.31 eV off, and 0.11 eV too low on average. Works between other compounds, and the distance, are unchecked. About a fifth of the library was added after this comparison: most of its magnets, ordered alloys and semimetals, every crystal of over 24 atoms, and those with Pr, Nd or a noble gas.", "properties": {"work of separation": {"bar": "missed, with an error in a change of 1.18 J/m², against a bar of 0.45 and 1.44 for predicting no change", "least_change_taken_as_resolved": "1.45 J/m²"}, "contact potential": {"bar": "missed, with an error in a change of 0.41 eV, against a bar of 0.30 and 0.82 for predicting no change", "least_change_taken_as_resolved": "0.45 eV"}}}, "warnings": ["Nothing tests how far the two crystals would react in time, or whether this interface could be grown. Other faces, endings or oxygen contents can give very different values."], "caution": "Some of these results are doubtful; see the notes after them.", "substrate": {"formula": "YSi2", "space_group": "P6/mmm", "lattice_lengths_A": [4.067, 4.067, 3.975], "face": "(10-11)", "cells_in_the_ending": 1, "outer_planes_before_relaxing": "Si, Y at 0.4 Å, Si at 0.9 Å, Si at 2.6 Å", "on_the_relaxed_bare_face": "each element's outermost atom lies at a depth of 0.0 Å for Si and 0.7 Å for Y", "bare_work_function_eV": 4.11}, "film": {"formula": "ZrB12", "space_group": "Fm-3m", "lattice_lengths_A": [7.388, 7.388, 7.388], "face": "(100)", "cells_in_the_ending": 1, "outer_planes_before_relaxing": "B₄, B₄ at 1.2 Å, ZrB₄ at 2.4 Å", "on_the_relaxed_bare_face": "each element's outermost atom lies at a depth of 0.0 Å for B and 2.5 Å for Zr", "note": "The lattice lengths are the unstrained crystal's, and the bare levels the strained film's.", "bare_work_function_eV": 4.82}, "fit": "4 cells of ZrB₁₂(100) on 5 of YSi₂(10-11), with [01-1] along [10-1-2], in 108.0 Å² and 231 atoms; the film is strained by +1.7% and −2.7% in the plane and +0.4% along its normal", "values": {"work_of_separation_J_per_m2": 2.63, "shortest_distance_across_A": 1.96, "contact_potential_eV": 0.72}, "standard_errors": {}, "definitions": {"work_of_separation_J_per_m2": "The energy to part the interface into two relaxed slabs, with the film still strained.", "shortest_distance_across_A": "The shortest distance between an atom of the substrate and one of the film.", "contact_potential_eV": "The film's work function less the substrate's, on the bare faces that join."}, "search": ["the learned potential PET-MAD, with D3's dispersion, relaxed 32 placings of 2 pairs of endings, and has a work of separation of 2.82 J/m² for this one", "YSi₂ ends, before relaxing and in one cell of its face, in Si, Y at 0.4 Å, Si at 0.9 Å, Si at 2.6 Å", "ZrB₁₂ ends, before relaxing and in one cell of its face, in B₄, B₄ at 1.2 Å, ZrB₄ at 2.4 Å"], "other_endings": ["in the same DFT with ZrB₁₂ ending in ZrB₄, B₄ at 1.3 Å, B₄ at 2.4 Å, which ranks 0.66 J/m² behind: contact potential −0.07 eV and work of separation 1.87 J/m², with a bare work function of 4.04 eV for ZrB₁₂ and B–Si nearest across (its joined cell's furthest atom, of Si, moved 0.91 Å)"], "bonding": "shortest distance across 1.96 Å (B–Si, the film's atom first); contacts within 1.17 times their covalent radii and 0.7 Å of both atoms' shortest: B–Si 14.8 per nm² at 1.96–2.25 Å, B–Y 20.4 per nm² at 2.50–3.19 Å", "structure": {"cell_A": [[0.0, 10.622, 0.0], [-10.167, 5.311, 0.0], [0.0, 0.0, 36.0]], "symbols": "Si Y Si Si Y Si Si Y Si Si Y Si Si Y Si Si Y Si Si Y Si Si Y Si Si Y Si Si Y Si Si Y Si Si Y Si Si Y Si Si Y Si Si Y Si Si Y Si Si Y Si Si Y Si Si Y Si Si Y Si Si Y Si Si Y Si Si Y Si Si Y Si Si Y Si Zr B B B B B B B B B B B B Zr B B B B B B B B B B B B Zr B B B B B B B B B B B B Zr B B B B B B B B B B B B Zr B B B B B B B B B B B B Zr B B B B B B B B B B B B Zr B B B B B B B B B B B B Zr B B B B B B B B B B B B Zr B B B B B B B B B B B B Zr B B B B B B B B B B B B Zr B B B B B B B B B B B B Zr B B B B B B B B B B B B", "substrate_atoms": 75, "positions_from_the_learned_potential_A": [[-6.1, 3.54, 6.57], [-4.07, 12.01, 7.28], [-4.06, 4.45, 7.39], [-6.1, 11.12, 9.35], [-6.1, 3.59, 9.76], [-4.06, 11.94, 10.2], [-4.07, 2.91, 11.93], [-6.1, 11.26, 12.37], [-6.1, 3.68, 12.81], [-6.03, 5.15, 14.63], [-4.0, 2.9, 14.9], [-6.1, 11.4, 15.53], [-6.51, 13.04, 17.46], [-8.06, 10.58, 17.66], [-4.28, 2.9, 17.75], [-4.07, 8.85, 6.57], [-2.04, 6.7, 7.28], [-2.03, 9.76, 7.39], [-4.07, 5.81, 9.35], [-4.06, 8.9, 9.76], [-2.03, 6.63, 10.2], [-2.03, 8.22, 11.93], [-4.07, 5.95, 12.37], [-4.07, 9.0, 12.81], [-4.1, 10.56, 14.58], [-2.07, 8.23, 14.89], [-3.99, 5.91, 15.46], [-4.04, 7.59, 17.06], [-5.46, 5.42, 18.22], [-1.77, 8.06, 17.78], [-2.03, 3.54, 6.57], [-0.01, 1.39, 7.28], [-10.16, 9.76, 7.39], [-2.03, 11.12, 9.35], [-2.03, 3.59, 9.76], [-10.16, 6.63, 10.2], [-0.0, 2.91, 11.93], [-2.03, 11.26, 12.37], [-2.03, 3.68, 12.81], [-1.93, 5.21, 14.58], [-0.02, 2.89, 14.89], [-2.05, 11.34, 15.49], [-1.82, 2.37, 17.41], [-3.98, 10.68, 17.73], [-9.71, 8.2, 17.73], [-10.17, 14.16, 6.57], [-8.14, 12.01, 7.28], [-8.13, 4.45, 7.39], [-10.17, 11.12, 9.35], [-10.16, 14.21, 9.76], [-8.13, 11.94, 10.2], [-8.13, 13.53, 11.93], [0.0, 5.95, 12.37], [-10.17, 14.31, 12.81], [-0.05, 10.47, 14.65], [-8.15, 13.55, 14.99], [-10.16, 11.44, 15.65], [-9.66, 13.06, 17.63], [-2.05, 5.17, 17.77], [-8.03, 4.32, 17.66], [-8.13, 8.85, 6.57], [-6.11, 6.7, 7.28], [-6.1, 9.76, 7.39], [-8.13, 5.81, 9.35], [-8.13, 8.9, 9.76], [-6.1, 6.63, 10.2], [-6.1, 8.22, 11.93], [-8.13, 5.95, 12.37], [-8.13, 9.0, 12.81], [-8.16, 10.52, 14.62], [-6.1, 8.23, 15.06], [-8.11, 5.96, 15.27], [-7.98, 6.66, 17.53], [-0.5, 10.6, 18.02], [-5.99, 8.45, 18.25], [-3.05, 7.91, 28.98], [-3.67, 5.45, 29.24], [-2.02, 5.65, 29.43], [-0.56, 8.55, 29.12], [-0.7, 6.89, 29.4], [-1.33, 6.2, 27.94], [-4.63, 9.67, 28.26], [-1.41, 9.73, 28.21], [-4.69, 6.24, 28.12], [-2.16, 7.09, 26.78], [-3.91, 8.89, 26.91], [-2.16, 8.9, 26.9], [-3.92, 7.09, 26.85], [-0.51, 5.35, 25.61], [-1.32, 8.05, 25.59], [-4.76, 8.03, 25.61], [-3.08, 6.19, 25.58], [-3.06, 9.79, 25.62], [-3.92, 8.91, 24.34], [-2.18, 7.12, 24.34], [-3.92, 7.12, 24.34], [-2.18, 8.91, 24.34], [-4.72, 9.79, 23.16], [-1.38, 6.26, 23.14], [-4.73, 6.23, 23.16], [-1.39, 9.77, 23.1], [-3.06, 7.95, 22.12], [-3.85, 5.34, 21.92], [-2.19, 5.37, 21.88], [-0.47, 8.86, 21.86], [-0.51, 7.13, 21.87], [-1.16, 6.02, 20.46], [-4.96, 10.0, 20.49], [-1.55, 9.63, 20.7], [-4.63, 6.33, 20.72], [-2.1, 7.01, 19.48], [-4.26, 8.88, 19.4], [-2.56, 8.7, 19.59], [-3.73, 7.26, 19.62], [-3.05, 2.6, 28.98], [-3.67, 10.77, 29.24], [-2.02, 10.96, 29.43], [-0.56, 3.24, 29.12], [-0.7, 1.58, 29.4], [-1.33, 0.89, 27.94], [-4.63, 4.36, 28.26], [-1.41, 4.42, 28.21], [-4.69, 11.55, 28.12], [-2.16, 1.78, 26.78], [-3.91, 3.57, 26.91], [-2.16, 3.59, 26.9], [-3.92, 12.4, 26.85], [-0.51, 10.67, 25.61], [-1.32, 2.74, 25.59], [-4.76, 2.72, 25.61], [-3.08, 11.5, 25.58], [-3.06, 4.48, 25.62], [-3.92, 3.6, 24.34], [-2.18, 1.8, 24.34], [-3.92, 12.43, 24.34], [-2.18, 3.6, 24.34], [-4.72, 4.43, 23.13], [-1.39, 0.94, 23.15], [-4.71, 11.58, 23.11], [-1.34, 4.47, 23.15], [-3.06, 2.8, 22.09], [-3.88, 10.61, 21.87], [-2.23, 10.75, 21.86], [-0.47, 3.54, 21.88], [-0.55, 1.81, 21.85], [-1.19, 0.71, 20.44], [-4.81, 4.56, 20.62], [-1.47, 4.29, 20.66], [-4.59, 11.7, 20.7], [-2.09, 1.55, 19.24], [-3.89, 3.78, 19.45], [-2.32, 3.24, 19.59], [-3.68, 2.04, 19.6], [-8.13, 13.22, 28.98], [-8.76, 10.77, 29.24], [-7.11, 10.96, 29.43], [-5.64, 3.24, 29.12], [-5.78, 12.2, 29.4], [-6.42, 11.51, 27.94], [-9.71, 14.98, 28.26], [-6.49, 4.42, 28.21], [-9.77, 11.55, 28.12], [-7.25, 12.4, 26.78], [-9.0, 14.2, 26.91], [-7.24, 14.21, 26.9], [-9.0, 12.4, 26.85], [-5.59, 10.67, 25.61], [-6.4, 13.37, 25.59], [-9.84, 13.34, 25.61], [-8.16, 11.5, 25.58], [-8.14, 4.48, 25.62], [-9.0, 14.22, 24.34], [-7.27, 12.43, 24.34], [-9.0, 12.43, 24.34], [-7.27, 14.22, 24.34], [-9.82, 15.07, 23.15], [-6.42, 11.54, 23.21], [-9.82, 11.54, 23.17], [-6.45, 4.47, 23.16], [-8.15, 13.37, 22.14], [-8.93, 10.73, 21.88], [-7.27, 10.91, 21.88], [-5.63, 3.52, 21.9], [-5.73, 12.41, 21.86], [-6.26, 11.34, 20.41], [-9.99, 15.22, 20.46], [-6.55, 4.34, 20.65], [-9.64, 11.72, 20.65], [-7.05, 12.28, 19.24], [-9.11, 14.3, 19.29], [-7.43, 13.95, 19.54], [-8.74, 12.6, 19.49], [-8.13, 7.91, 28.98], [-8.76, 5.45, 29.24], [-7.11, 5.65, 29.43], [-5.64, 8.55, 29.12], [-5.78, 6.89, 29.4], [-6.42, 6.2, 27.94], [-9.71, 9.67, 28.26], [-6.49, 9.73, 28.21], [-9.77, 6.24, 28.12], [-7.25, 7.09, 26.78], [-9.0, 8.89, 26.91], [-7.24, 8.9, 26.9], [-9.0, 7.09, 26.85], [-5.59, 5.35, 25.61], [-6.4, 8.05, 25.59], [-9.84, 8.03, 25.61], [-8.16, 6.19, 25.58], [-8.14, 9.79, 25.62], [-9.0, 8.91, 24.34], [-7.27, 7.12, 24.34], [-9.0, 7.12, 24.34], [-7.27, 8.91, 24.34], [-9.75, 9.75, 23.09], [-6.47, 6.25, 23.15], [-9.82, 6.24, 23.13], [-6.5, 9.77, 23.05], [-8.13, 7.89, 22.12], [-8.98, 5.29, 21.87], [-7.32, 5.34, 21.89], [-5.5, 8.88, 21.89], [-5.6, 7.16, 21.91], [-6.36, 6.13, 20.59], [-9.97, 10.02, 20.47], [-6.64, 9.67, 20.86], [-9.67, 6.34, 20.65], [-7.07, 7.07, 19.36], [-9.15, 9.06, 19.39], [-7.53, 8.74, 19.7], [-8.77, 7.38, 19.6]], "relaxed_positions_A": [[-6.1, 3.54, 6.57], [-4.07, 12.01, 7.28], [-4.06, 4.45, 7.39], [-6.1, 11.12, 9.35], [-6.1, 3.59, 9.76], [-4.06, 11.94, 10.2], [-4.07, 2.91, 11.93], [-6.1, 11.26, 12.37], [-6.1, 3.68, 12.81], [-6.01, 5.14, 14.65], [-3.98, 2.92, 14.92], [-6.08, 11.41, 15.58], [-6.53, 13.02, 17.54], [-8.01, 10.51, 17.63], [-4.31, 2.82, 17.8], [-4.07, 8.85, 6.57], [-2.04, 6.7, 7.28], [-2.03, 9.76, 7.39], [-4.07, 5.81, 9.35], [-4.06, 8.9, 9.76], [-2.03, 6.63, 10.2], [-2.03, 8.22, 11.93], [-4.07, 5.95, 12.37], [-4.07, 9.0, 12.81], [-4.11, 10.54, 14.57], [-2.03, 8.26, 14.88], [-3.92, 5.89, 15.42], [-4.0, 7.58, 16.95], [-5.4, 5.43, 18.18], [-1.8, 8.07, 17.81], [-2.03, 3.54, 6.57], [-0.01, 1.39, 7.28], [-10.16, 9.76, 7.39], [-2.03, 11.12, 9.35], [-2.03, 3.59, 9.76], [-10.16, 6.63, 10.2], [0.0, 2.91, 11.93], [-2.03, 11.26, 12.37], [-2.03, 3.68, 12.81], [-1.86, 5.24, 14.57], [-0.01, 2.93, 14.91], [-2.04, 11.34, 15.45], [-1.83, 2.36, 17.38], [-3.91, 10.59, 17.67], [-9.7, 8.14, 17.79], [-10.17, 14.16, 6.57], [-8.14, 12.01, 7.28], [-8.13, 4.45, 7.39], [-10.17, 11.12, 9.35], [-10.16, 14.21, 9.76], [-8.13, 11.94, 10.2], [-8.13, 13.53, 11.93], [0.0, 5.95, 12.37], [-10.17, 14.31, 12.81], [-0.01, 10.47, 14.65], [-8.13, 13.59, 15.05], [-10.1, 11.45, 15.69], [-9.68, 12.99, 17.7], [-1.98, 5.18, 17.71], [-8.02, 4.31, 17.76], [-8.13, 8.85, 6.57], [-6.11, 6.7, 7.28], [-6.1, 9.76, 7.39], [-8.13, 5.81, 9.35], [-8.13, 8.9, 9.76], [-6.1, 6.63, 10.2], [-6.1, 8.22, 11.93], [-8.13, 5.95, 12.37], [-8.13, 9.0, 12.81], [-8.12, 10.53, 14.64], [-6.1, 8.23, 15.0], [-8.09, 5.98, 15.31], [-7.94, 6.62, 17.59], [-0.46, 10.57, 17.95], [-5.89, 8.39, 18.29], [-3.06, 7.89, 29.06], [-3.69, 5.44, 29.32], [-2.04, 5.63, 29.51], [-0.57, 8.53, 29.2], [-0.72, 6.87, 29.48], [-1.35, 6.18, 28.02], [-4.64, 9.65, 28.34], [-1.42, 9.71, 28.29], [-4.7, 6.22, 28.2], [-2.18, 7.07, 26.86], [-3.93, 8.87, 26.99], [-2.18, 8.88, 26.98], [-3.93, 7.07, 26.93], [-0.52, 5.34, 25.69], [-1.34, 8.04, 25.67], [-4.77, 8.01, 25.69], [-3.09, 6.17, 25.66], [-3.07, 9.77, 25.7], [-3.93, 8.89, 24.42], [-2.2, 7.1, 24.42], [-3.93, 7.1, 24.42], [-2.2, 8.89, 24.42], [-4.7, 9.74, 23.19], [-1.41, 6.24, 23.21], [-4.74, 6.22, 23.24], [-1.39, 9.77, 23.22], [-3.08, 7.93, 22.19], [-3.85, 5.29, 22.0], [-2.2, 5.34, 21.95], [-0.53, 8.84, 21.93], [-0.58, 7.11, 21.94], [-1.21, 6.0, 20.51], [-4.96, 9.98, 20.59], [-1.57, 9.63, 20.73], [-4.61, 6.34, 20.86], [-2.17, 6.97, 19.5], [-4.27, 8.91, 19.48], [-2.58, 8.7, 19.63], [-3.75, 7.33, 19.81], [-3.06, 2.58, 29.06], [-3.69, 10.75, 29.32], [-2.04, 10.95, 29.51], [-0.57, 3.22, 29.2], [-0.72, 1.56, 29.48], [-1.35, 0.87, 28.02], [-4.64, 4.34, 28.34], [-1.42, 4.4, 28.29], [-4.7, 11.53, 28.2], [-2.18, 1.76, 26.86], [-3.93, 3.56, 26.99], [-2.18, 3.57, 26.98], [-3.93, 12.38, 26.93], [-0.52, 10.65, 25.69], [-1.34, 2.72, 25.67], [-4.77, 2.7, 25.69], [-3.09, 11.48, 25.66], [-3.07, 4.46, 25.7], [-3.93, 3.58, 24.42], [-2.2, 1.79, 24.42], [-3.93, 12.41, 24.42], [-2.2, 3.58, 24.42], [-4.73, 4.41, 23.22], [-1.41, 0.95, 23.2], [-4.75, 11.54, 23.24], [-1.35, 4.45, 23.24], [-3.11, 2.75, 22.16], [-3.88, 10.66, 21.95], [-2.22, 10.74, 21.92], [-0.49, 3.53, 21.94], [-0.55, 1.79, 21.91], [-1.18, 0.69, 20.45], [-4.85, 4.6, 20.64], [-1.48, 4.27, 20.73], [-4.6, 11.68, 20.73], [-2.06, 1.56, 19.24], [-3.92, 3.78, 19.47], [-2.35, 3.25, 19.65], [-3.68, 2.02, 19.63], [-8.14, 13.2, 29.06], [-8.77, 10.75, 29.32], [-7.12, 10.95, 29.51], [-5.66, 3.22, 29.2], [-5.8, 12.18, 29.48], [-6.43, 11.49, 28.02], [-9.72, 14.96, 28.34], [-6.51, 4.4, 28.29], [-9.79, 11.53, 28.2], [-7.26, 12.38, 26.86], [-9.01, 14.18, 26.99], [-7.26, 14.19, 26.98], [-9.01, 12.38, 26.93], [-5.61, 10.65, 25.69], [-6.42, 13.35, 25.67], [-9.86, 13.33, 25.69], [-8.17, 11.48, 25.66], [-8.16, 4.46, 25.7], [-9.02, 14.2, 24.42], [-7.28, 12.41, 24.42], [-9.02, 12.41, 24.42], [-7.28, 14.2, 24.42], [-9.81, 15.03, 23.19], [-6.48, 11.56, 23.25], [-9.85, 11.52, 23.25], [-6.47, 4.44, 23.24], [-8.16, 13.34, 22.19], [-8.97, 10.67, 21.95], [-7.31, 10.81, 21.97], [-5.62, 3.51, 21.96], [-5.67, 12.41, 21.94], [-6.27, 11.33, 20.49], [-10.02, 15.23, 20.52], [-6.58, 4.31, 20.73], [-9.69, 11.69, 20.74], [-7.1, 12.24, 19.33], [-9.15, 14.28, 19.38], [-7.46, 13.93, 19.62], [-8.76, 12.59, 19.6], [-8.14, 7.89, 29.06], [-8.77, 5.44, 29.32], [-7.12, 5.63, 29.51], [-5.66, 8.53, 29.2], [-5.8, 6.87, 29.48], [-6.43, 6.18, 28.02], [-9.72, 9.65, 28.34], [-6.51, 9.71, 28.29], [-9.79, 6.22, 28.2], [-7.26, 7.07, 26.86], [-9.01, 8.87, 26.99], [-7.26, 8.88, 26.98], [-9.01, 7.07, 26.93], [-5.61, 5.34, 25.69], [-6.42, 8.04, 25.67], [-9.86, 8.01, 25.69], [-8.17, 6.17, 25.66], [-8.16, 9.77, 25.7], [-9.02, 8.89, 24.42], [-7.28, 7.1, 24.42], [-9.02, 7.1, 24.42], [-7.28, 8.89, 24.42], [-9.77, 9.72, 23.18], [-6.49, 6.23, 23.23], [-9.85, 6.21, 23.23], [-6.48, 9.78, 23.21], [-8.13, 7.93, 22.2], [-8.98, 5.31, 21.94], [-7.32, 5.35, 21.96], [-5.58, 8.86, 21.99], [-5.66, 7.13, 21.99], [-6.31, 6.06, 20.61], [-9.99, 9.98, 20.53], [-6.64, 9.66, 20.87], [-9.66, 6.34, 20.69], [-7.02, 7.04, 19.42], [-9.12, 9.05, 19.44], [-7.51, 8.71, 19.75], [-8.72, 7.36, 19.66]], "largest_force_eV_per_A": 0.066}, "notes_on_the_results": {"warnings": ["The joined cell has rearranged, moving an atom of Si in YSi₂ by 1.3 Å, and another search could end elsewhere."]}, "run_times": ["structure search with the learned potential PET-MAD and D3 (231 atoms): 720 s on 16 vCPUs (AMD EPYC).", "r²SCAN+rVV10 relaxation of a slab in our DFT code, 5 runs (75 to 231 atoms): 50 to 596 s each on 16 vCPUs (AMD EPYC).", "r²SCAN+rVV10 single point of a slab in our DFT code, 5 runs (75 to 231 atoms): 53 to 275 s each on 16 vCPUs (AMD EPYC)."]}